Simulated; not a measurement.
{"film": "amorphous InGaZnO₄ of low density (4.75 g/cm³)", "defect": "an oxygen vacancy", "method": "Plane-wave PAW DFT in VASP 6.6.1, with the potentials In_d, Ga_d_GW, Zn, O and H, at 450 eV, in a periodic amorphous cell of about 72 metal atoms, made self-consistent at the one k-point (¼, ¼, ¼). Each run begins with a rough one in PBEsol, which in a charged cell gives a BRMIX warning, as it starts from neutral atoms. Every run is a single point at a structure that r²SCAN relaxed in our DFT code, in a cell that a learned potential had quenched. A defect's structure is a minimum from a search about one site. It needn't be the lowest there, nor its charge the stable one. The cell has one defect for about 100 O, and a uniform background cancels any charge. Its O are matched to the perfect film's by the least movement, which also names any vacant site, and a distance from the defect is from the nearest of that site and its H. r²SCAN and LAK are meta-GGAs, and HSE06 is a screened hybrid. A quadrupole coupling, as NMR sees it, is C_Q = eQV_zz/h, where V_zz is the largest principal value in size of the electric field gradient at the nucleus, with the atoms at rest and no spin. η is that tensor's asymmetry, from 0 to 1, and near 1 the sign of C_Q means little. Q is 2.85783 for ²H, −25.58 for ¹⁷O, 772 for ¹¹⁵In, 107 for ⁷¹Ga and 122 for ⁶⁷Zn, in mb (Pyykkö, Mol. Phys. 116, 1328, 2018), the last good to 8%. The cores are frozen, so their polarisation is left out. The atoms described are any H, any hydroxyl's O, the nearest metal to any H on metal and, where electrons are trapped, the nearby metal or pair of metals whose spheres gain most s electrons in r²SCAN. Beside an H, those must also match the metals that hold the electrons in our DFT code. If that leaves no O or no metal, the most changed one is added, which is that within 4 Å whose 1s level the defect moves most, up or down. In, Ga and Zn count as bonded to O within 2.65, 2.35 and 2.5 Å, and to H within 2.45, 2.2 and 2.25, and H to O within 1.3.", "film's_making": "The film is modelled by 8 cubic, periodic and stoichiometric cells of 168 atoms, with no surface and no hydrogen of their own. A learned potential cooled each from a melt, at 10 K/ps from 1,900 to 700 K, in a swollen box that it then released, which left it less dense, with wider voids. r²SCAN relaxed the cells to zero pressure, though a cube keeps a shear stress of about 1 GPa, and aged them: it put a vacancy (neutral, and +2) or a proton at each O, or a hydride beside each metal atom, relaxed, undid that and relaxed again, and kept any form that was over 0.04 eV lower with no O–O or metal–metal bond. A wider search can still find lower ones. A sputtered or ALD film isn't made so, and its structure may differ.", "known_errors": "Against PySCF's r²SCAN with all electrons in 11 small molecules, the gradients at In, Ga and Zn were on average 10 to 12% too small with the usual potentials, and 2 to 4% with semicore ones, which free the next s and p shells. With either they were about 4% too small at O, and 3% too large at H. In four cells of amorphous InGaZnO₄, semicore potentials raised In's by 10%, Ga's by 9% and Zn's by 4%. No value here is corrected for that. In five defects' cells with the usual potentials, a cutoff of 600 eV or four k-points moved an element's in r²SCAN by under 1% on average. No larger cell was tried, and no second code has repeated a film.", "lab_check": "Against seven measured couplings of Zn, Ga and O in crystalline oxides and hydroxides, r²SCAN's median miss was 20%, which misses our bar of 15%, LAK's 20% and HSE06's 18%. r²SCAN's were 20 to 26% too small at three Ga, 43% at the one Zn, and up to 17% too large at three O. With semicore potentials, which we tried afterwards, its median miss was 18%. We found none at In or H, or in a film.", "series": "Quadrupole couplings: oxygen vacancies in amorphous InGaZnO₄ of low density (4.75 g/cm³)", "cell": {"name": "cell 8, site 114", "atoms_with_no_defect": "In24 Ga24 Zn24 O96", "side_Å": 13.98, "film's_density_g/cm³": 4.75}, "charge": "+2", "metals_about_the_vacant_site_in_the_perfect_film": "InGa2", "atoms_within_4_Å_of_the_defect_or_described_below,_by_their_numbers_in_this_cell,_xyz_in_Å": "the vacant site: 0.00 0.00 0.00; In 8: 1.65 -0.98 -0.50; O 110: -0.29 -1.60 -1.19; O 93: -1.94 1.82 0.35; O 96: -1.09 -2.03 1.43; Ga 45: -1.93 -1.92 -0.37; O 163: 2.74 0.74 -0.25; Ga 27: -0.56 2.74 1.10; O 152: 2.05 -1.85 1.33; Ga 46: 0.49 -2.07 2.34; O 109: -0.02 1.96 2.62; O 80: -3.23 -0.63 0.18; O 162: 1.03 3.37 0.22; Ga 44: 2.62 2.52 0.35; O 103: 2.13 -2.13 -2.12; Zn 71: -3.25 0.83 1.58; Ga 39: 0.39 -2.54 -2.74; Zn 58: -0.18 0.46 3.78; O 134: 0.97 -0.99 3.70", "about_this_form": ["The film doesn't go back once this defect is undone, so its changes include a lasting rearrangement."], "nuclei": [{"nucleus": "¹⁷O of atom 96", "is": "the most changed O within 4 Å", "neighbours_(and_how_many_O_each_metal_has)": "Ga at 1.83 Å (4 O), Ga at 1.93 Å (5 O), Ga at 1.99 Å (5 O)", "from_the_defect_Å": 2.71, "in_the_perfect_film": "Ga at 1.85 Å (4 O), Ga at 1.86 Å (4 O), Ga at 1.97 Å (4 O)", "moved_from_there_Å": 0.35, "in_the_perfect_film_in_r²SCAN": {"C_Q_MHz": 3.75, "η": 0.07}, "C_Q_MHz": {"r²SCAN": 3.72, "LAK": 3.44, "HSE06": 3.91}, "η": {"r²SCAN": 0.68, "LAK": 0.66, "HSE06": 0.67}}, {"nucleus": "⁷¹Ga of atom 39", "is": "the most changed metal within 4 Å", "neighbours": "O at 1.81, 1.87, 1.90 and 1.93 Å; nearest metal Zn at 2.94 Å", "from_the_defect_Å": 3.75, "in_the_perfect_film": "O at 1.83, 1.85, 1.86 and 1.90 Å; nearest metal Zn at 2.94 Å", "moved_from_there_Å": 0.36, "in_the_perfect_film_in_r²SCAN": {"C_Q_MHz": 18.3, "η": 0.76}, "C_Q_MHz": {"r²SCAN": 30.9, "LAK": 30.9, "HSE06": 31.9}, "η": {"r²SCAN": 0.61, "LAK": 0.61, "HSE06": 0.62}}], "other_atoms_within_4_Å": {"columns": "the atom (and its neighbours), its distance from the defect in Å, C_Q in MHz in the perfect film in r²SCAN, the same here in r²SCAN, LAK and HSE06, and η here in r²SCAN", "rows": ["In 8 (4 O) 1.98 -218 284 277 296 0.85", "O 110 (InGa2) 2.02 5.11 5.73 5.33 5.96 0.39", "O 93 (InGaZn) 2.68 5.99 3.71 3.42 3.89 0.57", "Ga 45 (5 O, was 4 O) 2.75 -8.5 -15.0 -15.1 -15.6 0.89", "O 163 (In2Ga) 2.85 5.48 6.38 5.91 6.61 0.57", "Ga 27 (4 O) 3.01 -14.0 27.9 27.8 29.0 0.43", "O 152 (InGaZn2) 3.06 3.30 4.19 3.89 4.39 0.17", "Ga 46 (4 O) 3.16 20.0 22.0 21.9 22.6 0.88", "O 109 (InGaZn) 3.27 5.10 5.23 4.75 5.46 0.65", "O 80 (In2GaZn) 3.30 3.50 2.63 2.47 2.75 0.15", "O 162 (Ga2Zn) 3.53 4.94 4.16 3.95 4.24 0.70", "Ga 44 (4 O) 3.65 -19.4 -17.5 -17.5 -18.4 0.52", "O 103 (In2Ga) 3.68 5.26 3.85 3.64 3.94 0.27", "Zn 71 (5 O) 3.70 21.2 36.5 37.3 36.7 0.26", "Zn 58 (4 O) 3.82 31.4 32.0 32.4 32.3 0.36", "O 134 (GaZn2) 3.95 3.72 3.99 3.61 4.18 0.47"]}, "run_times": ["r²SCAN ground state, with core levels and field gradients, in VASP, 2 runs (167 to 168 atoms): 868 to 932 s each on 16 vCPUs (AMD EPYC, Intel Xeon).", "LAK ground state, with core levels and field gradients, in VASP (167 atoms): 1,325 s on 16 vCPUs (AMD EPYC).", "HSE06 ground state, with core levels and field gradients, in VASP (167 atoms): 3,463 s on 16 vCPUs (Intel Xeon)."]}